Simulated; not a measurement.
{"formula": "Li4CoTiO6", "space_group": "C2", "property": "effective masses", "method": {"name": "r²SCAN+U without spin–orbit coupling or phonons, as the bare bands' conductivity masses, averaged over each edge's carriers at 300 K", "program": "The DFT code and BoltzTraP2 26.3.1"}, "notes": ["A carrier's mass is the harmonic mean over directions.", "The distance to the next band is the least at one k-point, among the states within 0.1 eV of the edge.", "The moments are held in their order, which a real crystal may have lost at 300 K. Another order, even of nearly the same energy, can halve or double a heavy mass.", "These masses can depend strongly on the U, and with the same U two codes differed by a quarter in one of our tests. Real carriers in such a crystal may hop as small polarons, which are left out.", "The remaining notes are on the crystal's structure and ground state.", "In our tests on oxides, the gap in r²SCAN with a U missed measured ones by 0.5 eV on average, and was about as often too wide as too narrow.", "r²SCAN+U can choose the wrong magnetic order, or give one to a crystal that really has none."], "caution": "Some of these results are doubtful; see the notes after them.", "values": {"electron_mass_mₑ": 5.4, "electron_masses_by_direction_mₑ": {"along b": 3.3, "at 10° from the normal to the bc plane": 6.3, "at 10° from c": 10}, "electron_density_of_states_mass_mₑ": 4.6, "effective_density_of_conduction_states_at_300_K_per_cm3": 2.5e+20, "distance_to_the_next_conduction_band_of_its_spin_eV": 0.2, "hole_mass_mₑ": 3.4, "hole_masses_by_direction_mₑ": {"at 14° from [101]": 1.9, "at 15° from [10−1]": 5.4, "along b": 5.5}, "hole_density_of_states_mass_mₑ": 3.1, "effective_density_of_valence_states_at_300_K_per_cm3": 1.4e+20, "distance_to_the_next_valence_band_of_its_spin_eV": 0.14}, "structure": {"cell": {"a": 4.95, "b": 8.605, "c": 5.028, "beta": 109.2}, "sites": [["Li", "2a", 0, 0, 0], ["Li", "2a", 0, 0.3226, 0], ["Li", "2a", 0, 0.6828, 0], ["Li", "2b", 0, 0.1649, 0.5], ["Co", "2b", 0, 0.8324, 0.5], ["Ti", "2b", 0, 0.5001, 0.5], ["O", "4c", 0.2184, 0.6697, 0.7309], ["O", "4c", 0.2392, 0.8412, 0.276], ["O", "4c", 0.2544, 0.4836, 0.2744]], "relaxed_in": "r²SCAN+U (U = 2.3 eV on Co and 1.4 eV on Ti)", "starting_structure": "a calculated one from the Open Quantum Materials Database"}, "ground_state": {"method": "r²SCAN+U", "program": "dft", "energy_above_hull_meV_per_atom": 17, "magnetic_order": "antiferromagnetic"}, "notes_on_the_results": {"notes": ["The magnetic cell is twice as large as the crystal's primitive cell. That folds the bands, so the next band can be the same one, brought from another wavevector."], "on_the_method": {"known_error": "We have no test on magnets or on bands as narrow as its electrons' and holes', whose masses depend strongly on the functional and the U, and whose real carriers often hop as small polarons."}}, "run_times": {"this_property": ["r²SCAN+U single point with band energies, 5 runs (24 atoms, 224 k-points, spin-polarised): from 43 s (bands at 297 k-points) to 1.7 min (bands at 320 k-points) on 16 vCPUs, summing to 5.9 min.", "BoltzTraP2, band interpolation and Boltzmann transport (24 atoms, 16 bands, 500 irreducible k-points): 10 s on 4 vCPUs (Intel Xeon).", "Together these used 95 vCPU-minutes."]}}